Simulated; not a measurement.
{"formula": "Li4PTe", "space_group": "P-1", "property": "relaxed structure and formation energy", "method": {"name": "r²SCAN", "program": "dft", "known_error": "On compounds other than oxides and halides in our tests, it missed measured formation enthalpies by 0.06 eV per atom and volumes by 1.6% on average. Its competing phases and elements may have used any of our builds. Put on one zero, their energies agreed within 0.13 meV per atom in nine of ten, but about one magnetic run in fifty ended in another state."}, "notes": ["A learned potential took the relaxation's first steps, and DFT finished it. No distortion of lower symmetry was looked for, except any that an order of spins or orbitals brings, so the crystal may be unstable against one.", "The values with spin–orbit coupling rest on a further run, with no atom moved. All the others leave it out.", "The hull is built from a list of measured and predicted phases of these elements, in the same method. Most of those were relaxed by a learned potential and then loosely by DFT, which in a few left the potential's cell as it was.", "A label such as Li1 counts that element's sites, in the structure's order.", "The formation energy is relative to bcc Li, black P (measured enthalpies usually start from red P or else from white P, which lies higher) and trigonal Te.", "Our list of phases has no other structure of this formula, so none was compared.", "The gap in r²SCAN is typically 20 to 30% too narrow, by our tests."], "values": {"formation_energy_eV_per_atom": -0.913, "energy_above_hull_meV_per_atom": 53, "cohesive_energy_eV_per_atom": 2.91, "band_gap_eV": 1.89, "gap_is_direct": false, "least_direct_gap_eV": 2.07, "density_g_per_cm3": 2.6, "volume_Å3_per_atom": 19.86, "magnetic_order": "none", "formation_energy_with_spin_orbit_eV_per_atom": -0.91, "band_gap_with_spin_orbit_eV": 1.89, "least_direct_gap_with_spin_orbit_eV": 2.07, "dimensions_of_bonding": 3, "is_polar": false, "nearest_neighbours_Å": {"P–P": 2.3, "Li–P": 2.46, "Li–Te": 2.78}, "neighbours": {"Li1": "2 P at 2.52 and 2.62 Å, 1 Li at 2.72 Å and 2 Te at 2.79 and 2.85 Å [LiP₂Te₂, with angles of 74 to 139°]", "Li2": "2 P at 2.57 and 2.58 Å, 3 Li (1 at 2.72, 1 at 2.91 and 1 at 2.94 Å) and 2 Te at 2.86 and 2.93 Å [LiP₂Te₂, with angles of 74 to 161°]", "Li3": "2 P at 2.51 and 2.53 Å (54° apart), 2 Te at 2.83 and 2.92 Å and 3 Li (1 at 2.90, 1 at 2.91 and 1 at 2.94 Å) [LiP₂Te₂, all to one side, with angles of 54 to 151°]", "Li4": "2 P at 2.46 and 2.55 Å and 2 Te at 2.78 and 2.81 Å [LiP₂Te₂, with angles of 55 to 140°]", "P": "1 P at 2.30 Å and 8 Li at 2.46 to 2.62 Å", "Te": "8 Li at 2.78 to 2.93 Å"}, "lowest_mixture_of_other_formulas": [{"formula": "Li2Te", "space_group": "Fm-3m", "share_of_atoms": 0.5, "formation_energy_eV_per_atom": -1.196, "structure_is_from": "the Materials Project"}, {"formula": "Li3P", "space_group": "P6_3/mmc", "share_of_atoms": 0.333, "formation_energy_eV_per_atom": -0.799, "structure_is_from": "the Materials Project"}, {"formula": "LiP", "space_group": "P2_1/c", "share_of_atoms": 0.167, "formation_energy_eV_per_atom": -0.612, "structure_is_from": "the Materials Project"}], "energy_above_that_mixture_meV_per_atom": 53}, "structure": {"cell": {"a": 5.358, "b": 7.263, "c": 7.468, "alpha": 111.69, "beta": 106.88, "gamma": 103.68}, "sites": [["Li", "2i", 0.0537, 0.27, 0.4602], ["Li", "2i", 0.2106, 0.2242, 0.8163], ["Li", "2i", 0.2813, 0.6537, 0.2517], ["Li", "2i", 0.4286, 0.0429, 0.2118], ["P", "2i", 0.2855, 0.0108, 0.4874], ["Te", "2i", 0.251, 0.6469, 0.8525]], "relaxed_in": "r²SCAN", "before_relaxation": {"source": "a calculated one from the Alexandria database", "space_group": "P-1", "cell": {"a": 5.329, "b": 7.266, "c": 7.459, "alpha": 111.98, "beta": 106.47, "gamma": 103.27}, "sites": [["Li", "2i", 0.0529, 0.2703, 0.46], ["Li", "2i", 0.2062, 0.2237, 0.8198], ["Li", "2i", 0.2868, 0.6511, 0.252], ["Li", "2i", 0.4271, 0.043, 0.2111], ["P", "2i", 0.2828, 0.0099, 0.4879], ["Te", "2i", 0.2515, 0.6464, 0.8526]]}}, "notes_on_the_results": {"notes": ["Through their 2 P and 2 Te, Li1 and Li4 each share a face with 1 Li, edges with 5 Li, and corners with 15 Li (Li–P/Te–Li 81 to 173°). Through their 2 P and 2 Te, Li2 and Li3 each share a face with 1 Li, edges with 6 Li, and corners with 13 Li (Li–P/Te–Li 71 to 158°).", "No moments survive from a start with parallel spins.", "The band gap is indirect, from the zone-boundary point k = (0, 0.5, −0.5) to a point near k = (0.51, 0.07, −0.39). The least direct gap lies at the zone-boundary point k = (0.5, 0, −0.5). Here k is in the reciprocal axes of the conventional cell."]}, "run_times": {"relaxation_and_ground_state": ["The learned potential PET-MAD, first guess at the structure, which DFT may not use (12 atoms): 21 s on 4 vCPUs (Intel Xeon).", "r²SCAN single point, 2 runs (12 atoms): 8 s (45 k-points, spin-polarised) and 10 s (36 k-points) on 4 vCPUs.", "r²SCAN single point (12 atoms, 175 k-points): 6 s on 16 vCPUs (Intel Xeon).", "r²SCAN relaxation (12 atoms, 45 k-points, 6 steps): 4 s on 16 vCPUs (AMD EPYC).", "r²SCAN single point with band energies (12 atoms, 45 k-points, bands at 156 k-points): 10 s on 16 vCPUs (Intel Xeon).", "r²SCAN single point with band energies, 2 runs (12 atoms, 45 k-points): 12 s (bands at 32 k-points) and 12 s (bands at 15 k-points) on 4 vCPUs (Intel Xeon).", "r²SCAN+SOC single point with band energies (12 atoms, 36 k-points, bands at 13 k-points): 8 s on 16 vCPUs (Intel Xeon).", "Together these used 12 vCPU-minutes."]}}